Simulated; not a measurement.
{"formula": "Zr2AuGa2", "space_group": "P4/mbm", "property": "optical response and colour of a metal", "method": {"name": "r²SCAN", "program": "dft", "known_error": "In our tests on 21 metals, its reflectance near 633 nm missed the measured one by 4 percentage points in the median, but by 19 to 28 in copper, TiN and AuAl₂, and in an earlier test by 38 in VN."}, "notes": ["The spectrum is that of independent particles, without local fields or spin–orbit coupling. The free electrons' damping isn't calculated, but taken as 0.1 eV. The transitions between bands are smeared by 0.1 eV, and their lifetimes, which would smooth peaks and dips, are left out.", "A reflectance is a flat surface's at normal incidence, and the colour is that of its mirror reflection in daylight. They and ε are means over polarisations. The film is free-standing and has that mean ε, and the sunlight is AM1.5G. The sphere is far smaller than the wavelength, and a value for a range is a mean over photon energy.", "r²SCAN puts the filled d bands of Au too high, so any transitions from them begin too low, in a true metal by some tenths of an eV.", "The lowest plasmon is taken as the first energy at which ε₁ rises through zero with an ε₂ under 2, or under 5 if that zero is sharp. The strongest peak of energy loss can lie far higher. Over 8 eV ε₁ often grazes zero, so the plasmon can be many eV wide, and another zero could have counted. Its energy hasn't been tested against measurement."], "structure": {"cell": {"a": 6.617, "c": 4.2}, "sites": [["Zr", "4g", 0.1672, 0.6672, 0], ["Au", "2b", 0, 0, 0.5], ["Ga", "4h", 0.3665, 0.8665, 0.5]], "relaxed_in": "r²SCAN", "starting_structure": "a calculated one from the Alexandria database"}, "values": {"unscreened_plasma_energy_of_free_electrons_eV": 2.54, "least_unscreened_plasma_energy_over_polarisations_eV": 1.82, "polarisation_of_plasmon_and_onset": "along c", "lowest_plasmon_eV": 14.79, "interband_onset_eV": null, "reflectance_percent": {"450 nm": 48, "550 nm": 48, "633 nm": 50, "650 nm": 51}, "permittivity_at_633_nm": {"ε1": 7.4, "ε2": 21}, "interband_ε2": {"0.5 eV": 29, "0.75 eV": 33, "1 eV": 25, "1.25 eV": 25, "1.5 eV": 23, "2 eV": 21, "3 eV": 17, "5 eV": 10}, "colour_CIELAB": {"L*": 75, "a*": 1, "b*": 0, "C*": 1}, "sunlight_absorbed_by_an_opaque_piece_percent": 48, "daylight_through_a_10_nm_film_percent": 22, "width_of_hyperbolic_range_eV": 0.05, "absorption_of_a_small_sphere_in_water_um2_per_um3": {"400 to 700 nm": 12, "700 to 1350 nm": 4.6}, "mean_interband_ε2_from_800_to_2500_nm": 28}, "ground_state": {"method": "r²SCAN", "program": "dft", "energy_above_hull_meV_per_atom": 5, "magnetic_order": "none"}, "notes_on_the_results": {"notes": ["The free electrons' plasma energy is 2.54 eV (1.8 across c and 3.6 along c). The plasmon is given for light polarised along c, where the crystal conducts best. That polarisation's ε₁ first rises through zero at 0.49 eV, but with an ε₂ of 32 that is too damped to count as a plasmon. The lowest zero that is sharp, or has little loss, is the plasmon at 14.79 eV.", "Up to 8 eV, the mean ε₂ of the transitions between bands has a local peak of 38 at 0.6 eV. For light polarised along c, the ε₂ of the transitions between bands is already over 1 at 0.3 eV, the lowest energy that is looked at, so no onset is given. A clear window, in which it stays under 1 just above the plasmon, is looked for only where the plasmon lies under 5 eV.", "At 633 nm, depending on the polarisation, it reflects 53% across c and 44% along c, a contrast of 10 points by the unrounded values.", "The absorption of a small sphere of it in water has no strong, clear peak between 0.5 and 5 eV, but rises to 38 μm² per μm³ by 5 eV. The sphere's plasmon needs ε₁ near −3.5 and a small ε₂.", "From 0.35 eV to 0.40 eV the crystal is hyperbolic: ε₁ is negative for one polarisation and positive for another, and in both larger in size than ε₂. The loss matters least at 0.38 eV, where ε is 31 + 24i across c and −41 + 30i along c. Its lower end is set by the positive ε₁, and just beyond it ε is 25 + 25i across c. Its upper end is set by the negative ε₁, and just beyond it ε is −26 + 27i along c."]}, "run_times": {"this_property": ["r²SCAN single point with independent-particle optics (10 atoms, 350 k-points, 175-point k-mesh for the optics, 144 bands, k·p interpolation between the k-points): 77 s on 4 vCPUs (AMD EPYC)."]}}